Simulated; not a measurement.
{"formula": "Ba2SiS", "space_group": "Cmcm", "property": "band gap", "method": {"name": "HSE06, without phonons or spin–orbit coupling", "program": "dft", "known_error": "In our tests HSE06 closed several narrow gaps, of up to 0.3 eV, and an optical one of 0.75 eV. A zero can also be false where the real crystal has a lower symmetry."}, "notes": ["The calculation keeps the crystal's symmetry, so it could miss a gap that needs orbitals or charges to order, or atoms to pair."], "structure": {"cell": {"a": 4.8, "b": 25.446, "c": 4.262}, "sites": [["Ba", "4c", 0, 0.0662, 0.25], ["Ba", "4c", 0, 0.313, 0.25], ["Si", "4c", 0, 0.4729, 0.25], ["S", "4c", 0, 0.1905, 0.25]], "relaxed_in": "r²SCAN+rVV10", "starting_structure": "a calculated one from the Alexandria database"}, "values": {"band_gap_eV": 0.0}, "ground_state": {"method": "r²SCAN+rVV10", "program": "dft", "energy_above_hull_meV_per_atom": 46, "band_gap_eV": 0.0, "magnetic_order": "none"}, "notes_on_the_results": {"notes": ["The valence and conduction bands overlap, by at least 0.60 eV."]}, "run_times": {"this_property": ["HSE06 single point with band energies (8 atoms, 72 k-points, bands at 7 k-points): 2.5 min on 16 vCPUs (AMD EPYC)."]}}